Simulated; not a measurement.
{"material": "amorphous Zr₄₂Hf₃₂Si₂₆ oxide", "nominal_atomic_percent": {"Hf": 10.67, "O": 66.67, "Si": 8.67, "Zr": 14.0}, "how_its_cells_were_made": "The learned potential PET-MAD-S 1.6 cooled 6 melts of about 100 atoms (starting temperature 4000 to 4500 K) at 88 to 99 K/ps, with its pressure corrected to DFT's, to 45% of their starting temperature, and then to 300 K in a few ps. VASP, in r²SCAN+rVV10 without spin, then relaxed each glass's atoms and volume at 0 K. Springs kept the hot anions from pairing. So fast a quench leaves more disorder than a real glass has, and the composition may really crystallise or unmix.", "cell": "Number 3 of 6. One cell's values scatter about the glass's.", "atoms_in_the_cell": {"Hf": 10, "O": 64, "Si": 8, "Zr": 14}, "structure": {"method": "A learned potential's quench, last relaxed in r²SCAN+rVV10 by our DFT code.", "cubic_cell_side_angstrom": 10.725, "positions_angstrom": {"Hf": [[8.45, 2.02, 9.65], [0.63, 5.88, 4.72], [3.74, 3.31, 5.56], [5.48, 8.87, 6.33], [4.89, 10.46, 9.46], [4.66, 0.93, 3.5], [2.21, 9.19, 1.38], [0.14, 10.54, 9.78], [0.44, 8.82, 6.66], [7.9, 9.77, 8.97]], "O": [[4.38, 8.59, 8.1], [6.66, 0.96, 9.3], [0.86, 10.67, 1.01], [4.78, 3.7, 10.43], [3.32, 4.79, 7.0], [3.25, 2.39, 3.77], [1.05, 9.26, 3.22], [2.99, 7.51, 2.93], [8.98, 5.99, 8.0], [3.9, 5.3, 2.11], [7.88, 1.17, 5.85], [9.71, 3.7, 9.12], [4.14, 0.45, 7.66], [2.52, 2.95, 1.09], [1.63, 3.5, 9.16], [4.54, 10.12, 5.03], [3.35, 5.98, 9.16], [1.56, 7.63, 5.29], [7.15, 9.37, 4.76], [5.32, 1.87, 5.18], [3.43, 9.46, 10.49], [9.7, 6.59, 3.55], [2.61, 7.22, 0.57], [5.6, 7.76, 2.23], [1.34, 7.45, 7.98], [9.16, 0.61, 8.08], [8.08, 8.68, 2.57], [2.32, 4.67, 4.52], [5.41, 4.5, 4.33], [9.15, 6.75, 0.75], [0.3, 5.03, 6.52], [8.9, 10.62, 10.47], [3.35, 10.25, 2.72], [6.51, 5.84, 0.65], [0.83, 8.61, 10.37], [9.86, 7.54, 5.91], [4.38, 7.57, 5.17], [9.89, 8.99, 8.45], [10.14, 10.39, 5.81], [6.93, 6.4, 4.18], [5.03, 2.37, 1.82], [7.65, 2.89, 7.95], [6.35, 9.28, 10.39], [7.69, 4.33, 2.89], [6.54, 10.13, 7.49], [7.92, 4.44, 5.61], [8.75, 0.33, 3.26], [7.78, 3.13, 0.43], [6.31, 5.74, 8.29], [10.73, 3.85, 0.91], [7.18, 7.59, 6.68], [7.83, 7.69, 9.32], [2.15, 10.04, 6.09], [0.55, 5.7, 9.76], [2.49, 1.99, 6.44], [1.22, 5.69, 2.3], [10.54, 4.22, 3.66], [10.14, 2.36, 6.44], [0.72, 1.75, 3.39], [1.53, 0.06, 8.32], [6.23, 0.06, 2.63], [3.98, 1.21, 10.39], [5.05, 3.13, 7.3], [10.58, 1.78, 10.19]], "Si": [[2.64, 6.28, 1.85], [0.3, 3.38, 10.09], [3.95, 2.51, 0.56], [9.37, 0.95, 6.45], [7.03, 4.75, 4.34], [7.48, 10.07, 3.28], [2.59, 0.56, 7.14], [7.54, 6.71, 8.01]], "Zr": [[8.38, 7.72, 4.65], [2.83, 7.88, 9.29], [4.75, 4.62, 8.57], [4.87, 6.51, 3.53], [10.66, 0.15, 2.85], [1.64, 5.2, 8.06], [1.68, 3.41, 2.9], [9.66, 5.11, 2.09], [10.08, 7.17, 9.7], [2.87, 9.0, 4.44], [9.2, 3.99, 7.1], [6.3, 3.99, 1.27], [6.31, 1.55, 7.01], [7.07, 7.74, 0.9]]}}, "density": {"method": "The volume that VASP's r²SCAN+rVV10 gave after the learned potential's quench.", "known_error": "It was 4% from the measured density (root mean square) in 45 oxide glasses and dense films.", "g_per_cm3": 5.8}, "thermal_conductivity": {"method": "Calculated by the harmonic theory of Allen and Feldman, in r²SCAN+rVV10 without spin, by our plane-wave PAW DFT code. That relaxed the cell's atoms again at its volume, to 0.003 eV/Å, and found its force constants by perturbation theory, at 500 eV and Γ. They were interpolated to 4×4×4 wavevectors, with the long-ranged forces of the Born charges. A mode's diffusivity sums its couplings to the others by the heat flux, and we gave that sum's delta function a Gaussian's standard deviation of 1.2 meV, which is four spacings of the lower half of the modes. The modes have Bose–Einstein statistics, and the structure is frozen at every temperature. Anharmonicity, the long free paths of sound waves, any electrons' heat and a film's interfaces are left out.", "known_error": "It usually reads low, and it failed its check on films. For about 55 bulk oxide glasses at room temperature, it gave a median 0.8 of the measured value, and 0.65 to 1.1 for eight in ten. About a quarter of those were measured as diffusivities, which we multiplied by our own heat capacities. For 19 oxide and nitride films the median was 0.8 too, but that range was 0.5 to 1.6, and it predicted the changes between one laboratory's films no better than assuming none. In–Zn and In–Ga–Zn oxides read 0.45 to 0.75, and no oxide of Hf or Zr could be checked. Other temperatures are nearly unchecked, and the cold values can be much lower still, as Si₃N₄'s was at 100 K.", "at_300_k_w_per_m_k": 0.785, "along_x_y_and_z_at_300_k_w_per_m_k": [0.801, 0.795, 0.759], "by_temperature_w_per_m_k": {"100 K": 0.4, "150 K": 0.547, "200 K": 0.653, "250 K": 0.729, "300 K": 0.785, "400 K": 0.857, "500 K": 0.899, "600 K": 0.925}}, "dielectric_response": {"method": "Perturbation theory in r²SCAN+rVV10 by our DFT code, on a shifted 2×2×2 mesh, with the ions' part from the harmonic modes at Γ. One soft mode can dominate that part in a cell.", "known_error": "These weren't themselves checked against measurements. In 356 oxide cells both constants were a median 2% above those of a method in VASP, whose static constant erred by about 25% against measured oxides. That one was 1.6 to 1.8 times too high for five of nine films with much La or Zr, and only 0.4 to 0.6 of the four highest measured constants, those of Nb₂O₅, SrTa₂O₆, LaLuO₃ and a bismuth borate.", "electronic_dielectric_constant": 3.88, "static_dielectric_constant": 17.1, "mean_born_charges_e": {"Hf": 4.99, "O": -2.3, "Si": 3.62, "Zr": 4.9}}, "run_times": ["r²SCAN+rVV10 relaxation, perturbation theory with a field and Allen–Feldman sums in our DFT code (96 atoms): 610 s on 16 vCPUs (AMD EPYC)."]}